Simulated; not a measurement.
{"formula": "La2NbIr3Ge4", "space_group": "P-4m2", "property": "Bader charges", "method": {"name": "r²SCAN, with Bader's analysis of the density", "program": "our DFT code", "known_error": "In our tests on over 100 crystals, our DFT code's and VASP's mean charges of an element differed by 0.01 e in the median, and by about 0.3 e at most, in perchlorates, where our DFT code's match a calculation with all the electrons."}, "notes": ["Sites are numbered by element in the order of the structure's list, and are given only where an element's atoms differ by 0.05 e or more.", "A Bader charge is not an oxidation state: in a salt it's usually smaller, and in an alloy it also counts how the atoms share the space.", "Our own script averages the atoms' charges, and gives any maximum of the density on a bond between two like atoms of a non-metal or metalloid to those atoms.", "Electrons between the atoms, as in an electride, count as an atom's unless the density has a maximum there.", "The values leave out spin–orbit coupling."], "values": {"mean_charges_e": {"La": 1.6, "Nb": 1.03, "Ir": -1.31, "Ge": -0.08}, "charges_of_unlike_sites_e": {"Ge1": 0.33, "Ge2": 0.33, "Ge3": -0.48}, "mean_basin_volumes_Å3": {"La": 20.7, "Nb": 16.3, "Ir": 23.4, "Ge": 16.5}}, "structure": {"cell": {"a": 4.251, "c": 10.71}, "sites": [["La", "2g", 0, 0.5, 0.2611], ["Nb", "1a", 0, 0, 0], ["Ir", "1b", 0.5, 0.5, 0], ["Ir", "2g", 0, 0.5, 0.6212], ["Ge", "1c", 0.5, 0.5, 0.5], ["Ge", "1d", 0, 0, 0.5], ["Ge", "2g", 0, 0.5, 0.8552]], "relaxed_in": "r²SCAN", "starting_structure": "a calculated one from the Alexandria database"}, "ground_state": {"method": "r²SCAN", "program": "our DFT code", "energy_above_hull_meV_per_atom": 93, "magnetic_order": "none"}, "run_times": {"this_property": ["Our DFT code, r²SCAN single point with Bader charges (10 atoms, 432 k-points): 52 s on 4 vCPUs (AMD EPYC)."]}}